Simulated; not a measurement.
{"formula": "SrPt2SbAs", "space_group": "P4/nmm", "property": "orbital make-up of the electronic states", "method": {"name": "r²SCAN, with Löwdin's projections of the states", "program": "our DFT code", "known_error": "In our tests on 61 crystals, our DFT code and VASP agreed within 0.05 eV on a centre and 1 point on a share nine times in ten, but another choice of orbitals often changes a share by 10 to 60% of itself, and typically moves a centre by 0.1 eV, or by 0.3 for an early metal's d and 0.7 for a metal's p."}, "notes": ["Our DFT code projects the states on free atoms' orbitals, made orthogonal by Löwdin's method, and our own script averages over energy, so counts and shares are approximate.", "A shell's centre is the mean energy of the middle 80% of its filled states, over all its element's atoms, and its marks are the means around their 10% and 90% points. Its count includes its share of the bonds, so a formally empty shell has one too.", "Energies are from the Fermi level, and states are counted down to −12 eV, or −17 for Sb 5s, Sb 5p, As 4s and As 4p. A shell may have gaps between its marks, so its centre is a mean and needn't be a level. Weight in a distant band can pull a mark far out, and the centre too.", "Densities of states are of both spins, and are converged to about 5%, except beside narrow peaks and in dips. Those at the Fermi level are averaged over about 0.1 eV, so beside a steep edge they take in its tail.", "The rest of the states lies in shells that aren't named, such as most elements' outer s, or in no orbital, as between the atoms. Most metals' empty p shells aren't projected on, so their neighbours' counts and shares take in part of that weight.", "The empty d shell of Sr is projected on for the shares, and not for the counts.", "The d shell of Sr is wide enough to take in part of the neighbours' states, so its weight at the Fermi level can be too high.", "These states are calculated without spin–orbit coupling, which would split Pt 5d and Sb 5p."], "values": {"filled_shells": {"Pt 5d": {"electrons_per_atom": 9.1, "centre_eV": -3.57, "lower_mark_eV": -5.5, "upper_mark_eV": -1.6}, "Sb 5s": {"electrons_per_atom": 1.7, "centre_eV": -10.15, "lower_mark_eV": -11.2, "upper_mark_eV": -3.8}, "Sb 5p": {"electrons_per_atom": 3.7, "centre_eV": -3.9, "lower_mark_eV": -6.1, "upper_mark_eV": -0.6}, "As 4s": {"electrons_per_atom": 1.8, "centre_eV": -11.34, "lower_mark_eV": -13.0, "upper_mark_eV": -3.7}, "As 4p": {"electrons_per_atom": 3.7, "centre_eV": -3.96, "lower_mark_eV": -6.6, "upper_mark_eV": -0.8}}, "states_at_the_fermi_level_per_eV_per_atom": 0.53, "mean_states_per_eV_per_atom_in_ranges_from_the_fermi_level": {"−1.5 to 0 eV": 0.53, "−0.3 to 0 eV": 0.56, "0 to 0.3 eV": 0.39, "0 to 1.5 eV": 0.33}, "shares_at_the_fermi_level_percent": {"Pt 5d": 33, "Sb 5p": 23, "As 4p": 16, "Sr 4d": 15, "As 4s": 4, "Sb 5s": 1, "the rest": 9}, "states_at_the_fermi_level_per_eV_per_atom_of_its_element": {"Sr 4d": 0.39, "Pt 5d": 0.43, "Sb 5s": 0.039, "Sb 5p": 0.6, "As 4s": 0.097, "As 4p": 0.42}}, "structure": {"origin_choice": 2, "cell": {"a": 4.609, "c": 10.217}, "sites": [["Sr", "2c", 0.25, 0.25, 0.261], ["Pt", "2a", 0.75, 0.25, 0], ["Pt", "2c", 0.25, 0.25, 0.6052], ["Sb", "2c", 0.25, 0.25, 0.865], ["As", "2b", 0.75, 0.25, 0.5]], "relaxed_in": "r²SCAN", "starting_structure": "a calculated one from the Open Quantum Materials Database"}, "ground_state": {"method": "r²SCAN", "program": "our DFT code", "energy_above_hull_meV_per_atom": 14, "magnetic_order": "none"}, "notes_on_the_results": {"notes": ["Within 1.5 eV of the Fermi level the density of states, per eV and atom and averaged over about 0.1 eV, is highest (0.69) at −0.95 eV. Within 1.5 eV of the Fermi level it is lowest (0.24) at +0.65 eV."]}, "run_times": {"this_property": ["Our DFT code, r²SCAN single point with density of states, 2 runs (10 atoms, 256 k-points, 1,372-point k-mesh for the density of states): 20 to 22 s each on 16 vCPUs (AMD EPYC).", "Of these, the runs added for the analysis of the shells (methods run: r²SCAN) used 5.3 vCPU-minutes.", "Of these, the runs added for the analysis of the Fermi level (methods run: r²SCAN) used 5.9 vCPU-minutes.", "A calculation may also rest on runs that weren't added for it."]}}